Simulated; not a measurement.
{"formula": "Pd5TlAs", "space_group": "P4/mmm", "property": "relaxed structure and formation energy", "method": {"name": "r²SCAN", "program": "dft", "known_error": "On alloys and other crystals with few anions or none in our tests, it missed measured formation enthalpies by 0.05 eV per atom and volumes by 1.5% on average. Its competing phases and elements may have used one too. Put on one zero, their energies agreed within 0.13 meV per atom in nine of ten, but about one magnetic run in fifty ended in another state."}, "notes": ["A learned potential took the relaxation's first steps, and DFT finished it. No distortion of lower symmetry was looked for, except any that an order of spins or orbitals brings, so the crystal may be unstable against one.", "The values with spin–orbit coupling rest on a further run, with no atom moved. All the others leave it out.", "The hull is built from a list of measured and predicted phases of these elements, in the same method. Most of those were relaxed by a learned potential and then loosely by DFT, which in a few left the potential's cell as it was.", "In our tests the cohesive energies of 22 transition metals missed by 0.4 eV per atom on average, and a compound carries its elements' errors in proportion.", "Without spin–orbit coupling, which lowers free atoms of Tl, Pb, Bi and Po, the cohesive energy is too high.", "The states at the Fermi level are averaged over about 0.1 eV.", "A label such as Pd1 counts that element's sites, in the structure's order.", "Our list of phases has no other structure of this formula, so none was compared."], "structure": {"cell": {"a": 4.03, "c": 7.114}, "sites": [["Pd", "1a", 0, 0, 0], ["Pd", "4i", 0, 0.5, 0.2928], ["Tl", "1c", 0.5, 0.5, 0], ["As", "1b", 0, 0, 0.5]], "relaxed_in": "r²SCAN", "before_relaxation": {"source": "a calculated one from the Materials Project", "space_group": "P4/mmm", "cell": {"a": 4.04, "c": 7.106}, "sites": [["Pd", "1a", 0, 0, 0], ["Pd", "4i", 0, 0.5, 0.2928], ["Tl", "1c", 0.5, 0.5, 0], ["As", "1b", 0, 0, 0.5]]}}, "values": {"formation_energy_eV_per_atom": -0.378, "energy_above_hull_meV_per_atom": 0, "cohesive_energy_eV_per_atom": 4.01, "band_gap_eV": 0.0, "states_at_fermi_level_per_eV_per_atom": 0.15, "unenhanced_sommerfeld_coefficient_mJ_per_K2_per_mol_of_atoms": 0.36, "density_g_per_cm3": 11.66, "volume_Å3_per_atom": 16.51, "magnetic_order": "none", "formation_energy_with_spin_orbit_eV_per_atom": -0.376, "band_gap_with_spin_orbit_eV": 0.0, "states_at_fermi_level_with_spin_orbit_per_eV_per_atom": 0.16, "dimensions_of_bonding": 3, "is_polar": false, "nearest_neighbours_Å": {"Pd–As": 2.5, "Pd–Tl": 2.85}, "neighbours": {"Pd1": "4 Tl at 2.85 Å and 8 Pd at 2.90 Å [cuboctahedron]", "Pd2": "2 As at 2.50 Å (108° apart), 7 Pd (4 at 2.85, 2 at 2.90 and 1 at 2.95 Å) and 2 Tl at 2.90 Å", "Tl": "12 Pd (4 at 2.85 and 8 at 2.90 Å) [cuboctahedron]", "As": "8 Pd at 2.50 Å [AsPd₈ cube]"}, "lowest_mixture_of_other_formulas": [{"formula": "Pd3As", "space_group": "I-4", "share_of_atoms": 0.571, "formation_energy_eV_per_atom": -0.368, "structure_is_from": "the Materials Project"}, {"formula": "Pd3Tl2", "space_group": "P6_3/mmc", "share_of_atoms": 0.238, "formation_energy_eV_per_atom": -0.272, "structure_is_by_analogy": true}, {"formula": "Pd3Tl", "space_group": "I4/mmm", "share_of_atoms": 0.191, "formation_energy_eV_per_atom": -0.248, "structure_is_from": "the Materials Project"}], "energy_above_that_mixture_meV_per_atom": -56}, "notes_on_the_results": {"notes": ["The formation energy is relative to fcc Pd (ferromagnetic in r²SCAN, unlike the real metal; the moments lower it by about 10 meV per atom), hcp Tl and black As (not its usual form).", "The relaxed crystal is itself among the listed phases, one from the Materials Project, and the Materials Project or the COD lists a sample in its space group.", "No lower state came from starting with parallel spins.", "Its electrons could fill whole bands, but these overlap the next by at least 1.86 eV."]}, "run_times": {"relaxation_and_ground_state": ["r²SCAN single point, 5 runs (7 atoms): from 6 s (294 k-points, light settings) to 10 s (720 k-points) on 4 vCPUs (AMD EPYC), summing to 40 s.", "r²SCAN relaxation (7 atoms, 384 k-points, 3 steps): 15 s on 4 vCPUs (AMD EPYC).", "r²SCAN single point with band energies (7 atoms, 384 k-points, bands at 175 k-points): 17 s on 4 vCPUs (AMD EPYC).", "r²SCAN single point with density of states (7 atoms, 144 k-points, 1,152-point k-mesh for the density of states): 17 s on 4 vCPUs (AMD EPYC).", "r²SCAN+SOC single point with density of states (7 atoms, 144 k-points, 1,152-point k-mesh for the density of states): 14 s on 16 vCPUs (AMD EPYC).", "Together these used 9.7 vCPU-minutes."]}}